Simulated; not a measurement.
{"formula": "CH3N4NaO2", "space_group": "P2_1/c", "property": "electric field gradients and quadrupole couplings", "method": {"name": "r²SCAN+rVV10", "program": "dft", "known_error": "In our tests on 74 crystals, 83 quadrupole couplings of various elements lay typically 10% from the measured ones, and within 25% four times in five, though small ones can be far off."}, "notes": ["The gradients are for atoms at rest. Vzz is the tensor's principal value of largest size. A coupling is the size of eQVzz/h, for the isotope's tabulated quadrupole moment Q (Stone, IAEA, INDC(NDS)-0833, 2021). A site's number counts its element's sites in the structure's order.", "Our tests had no ²H, and no ¹⁴N in a molecule. Where water or a CH₃, NH₃ or NH₄ group turns, a measured coupling is an average, and can be far smaller.", "The remaining notes are on the crystal's structure and ground state.", "The gap in r²SCAN+rVV10 is typically 20 to 30% too narrow, by our tests."], "caution": "Some of these results are doubtful; see the notes after them.", "structure": {"cell": {"a": 3.433, "b": 15.153, "c": 8.569, "beta": 107.64}, "sites": [["Na", "4e", 0.1402, 0.0735, 0.3713], ["C", "4e", 0.0534, 0.6364, 0.8155], ["O", "4e", 0.2093, 0.581, 0.9263], ["O", "4e", 0.4753, 0.0487, 0.1744], ["N", "4e", 0.0975, 0.2364, 0.3163], ["N", "4e", 0.1268, 0.7251, 0.8225], ["N", "4e", 0.2243, 0.1224, 0.8333], ["N", "4e", 0.3043, 0.2013, 0.9068], ["H", "4e", 0.3264, 0.7392, 0.4176], ["H", "4e", 0.3611, 0.0718, 0.0644], ["H", "4e", 0.5333, 0.5137, 0.6586]], "relaxed_in": "r²SCAN+rVV10", "starting_structure": "a measured one from the Crystallography Open Database"}, "values": {"sites": {"Na": {"Vzz_1e21_V_per_m2": 0.23, "asymmetry": 0.79, "Vzz_axis": "at 89° to its shortest bond (to O)", "isotope": "23Na", "quadrupole_coupling_size_MHz": 0.584, "highest_NQR_line_MHz": 0.321}, "C": {"Vzz_1e21_V_per_m2": 1.66, "asymmetry": 0.97}, "O1": {"Vzz_1e21_V_per_m2": 13.3, "asymmetry": 0.69, "isotope": "17O", "quadrupole_coupling_size_MHz": 8.25, "highest_NQR_line_MHz": 2.3}, "O2": {"Vzz_1e21_V_per_m2": -14.0, "asymmetry": 0.81, "isotope": "17O", "quadrupole_coupling_size_MHz": 8.64, "highest_NQR_line_MHz": 2.36}, "N1": {"Vzz_1e21_V_per_m2": -7.8, "asymmetry": 0.9, "isotope": "14N", "quadrupole_coupling_size_MHz": 3.86, "highest_NQR_line_MHz": 3.76}, "N2": {"Vzz_1e21_V_per_m2": 5.82, "asymmetry": 0.99, "isotope": "14N", "quadrupole_coupling_size_MHz": 2.88, "highest_NQR_line_MHz": 2.87}, "N3": {"Vzz_1e21_V_per_m2": 6.97, "asymmetry": 0.72, "isotope": "14N", "quadrupole_coupling_size_MHz": 3.44, "highest_NQR_line_MHz": 3.2}, "N4": {"Vzz_1e21_V_per_m2": -8.32, "asymmetry": 0.57, "isotope": "14N", "quadrupole_coupling_size_MHz": 4.11, "highest_NQR_line_MHz": 3.67}, "H1": {"Vzz_1e21_V_per_m2": 2.29, "asymmetry": 0.22, "isotope": "2H", "quadrupole_coupling_size_MHz": 0.158, "highest_NQR_line_MHz": 0.127}, "H2": {"Vzz_1e21_V_per_m2": 3.97, "asymmetry": 0.12, "isotope": "2H", "quadrupole_coupling_size_MHz": 0.275, "highest_NQR_line_MHz": 0.214}, "H3": {"Vzz_1e21_V_per_m2": 3.28, "asymmetry": 0.16, "isotope": "2H", "quadrupole_coupling_size_MHz": 0.226, "highest_NQR_line_MHz": 0.179}}}, "ground_state": {"method": "r²SCAN+rVV10", "program": "dft", "energy_above_hull_meV_per_atom": 175, "magnetic_order": "none"}, "notes_on_the_results": {"notes": ["Where the asymmetry is near 1, Vzz's sign and axis say little.", "The remaining notes are on the crystal's structure and ground state.", "Its volume ends 5% smaller than in the measured structure from which it began."]}, "run_times": {"this_property": ["r²SCAN+rVV10 single point with electric field gradients (44 atoms, 96 k-points): 16 s on 16 vCPUs (AMD EPYC)."]}}